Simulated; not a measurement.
{"formula": "BiTeI", "space_group": "P3m1", "property": "the electronic and static permittivities, Born charges and optical vibrations at Γ", "method": {"name": "the dielectric response, starting from the crystal as relaxed in r²SCAN+rVV10", "program": "our DFT code", "run_in": "r²SCAN+rVV10", "as_run": ["Our DFT code calculated the response to a field by perturbation theory in r²SCAN, and the vibrations at Γ from displacements in r²SCAN+rVV10, for the relaxed crystal."], "by_quantity": ["birefringence: r²SCAN, of the electrons alone, at long wavelengths; in size", "electronic permittivity: r²SCAN", "refractive index: r²SCAN, of the electrons alone, at long wavelengths"], "in_general": "Perturbation theory gives the electronic permittivity and, except in most magnets, the Born charges. Where it can't take the ground state's functional, another stands in. Harmonic vibrations give the ions' part. Against measurements, r²SCAN's electronic permittivity was typically 5% off (HSE06's 2%), at worst 31% high or 66% low, and the top frequency 3%. Across 120 crystals, r²SCAN's static permittivity was typically 4% off below 20, and 21% above. Our DFT code gives the electrons' response and force constants. A repeat uses VASP. Our own scripts take slopes where runs give only forces or Berry phases, impose symmetry and sum rules, find the modes, and apply Gonze and Lee's formulas.", "caveats": ["It is sometimes given in P3, a subgroup of this structure's P3m1."]}, "notes": ["Our DFT code calculated the response to a field by perturbation theory in r²SCAN, and the vibrations at Γ from displacements in r²SCAN+rVV10, for the relaxed crystal."], "values": {"electronic_permittivity": "10.47 (in r²SCAN)", "static_permittivity": 25.7, "refractive_index": "3.236 (in r²SCAN)", "birefringence": "0.767 (in r²SCAN)", "lowest_optical_vibration_at_Γ_in_cm⁻¹": 61, "highest_vibration_at_Γ_without_the_longitudinal_shift_in_cm⁻¹": 153, "highest_vibration_at_Γ_with_the_longitudinal_shift_in_cm⁻¹": 156}, "structure": {"cell": {"a": 4.357, "c": 7.012}, "sites": [["Bi", "1a", 0, 0, 0], ["Te", "1b", "1/3", "2/3", 0.2426], ["I", "1c", "2/3", "1/3", 0.7005]], "relaxed_in": "r²SCAN+rVV10", "starting_structure": "a calculated one from the Materials Project"}, "notes_on_the_results": {"notes": ["Electronic permittivity ε∞, with the ions held: 12.05 in the plane of a and b and 7.31 along c, with a mean of 10.47. Well below the gap and above the vibrations, the mean gives a refractive index of 3.236, and the birefringence is 0.767, with the lower index for a field along c.", "Born charges in e, as means over directions: Bi +4.26 (principal values +1.77, +5.50 and +5.50), Te −1.89 (principal values −2.79, −2.79 and −0.09), I −2.37 (principal values −2.72, −2.72 and −1.68). For a shift and a field along c they are +1.77, −0.09 and −1.68.", "Static permittivity, with the ions free and the cell held: 34.2 in the plane of a and b and 8.59 along c, with a mean of 25.7. Of the 15.2 that the ions add to the mean, 12.4 comes from the vibration at 61 cm⁻¹ (kinetic energy 66% I and 34% Bi) and 2.44 from that at 109 cm⁻¹ (72% Te and 21% Bi). The polar vibrations' mean frequency, weighted by what each adds and taken over inverse squares, is 65 cm⁻¹.", "Optical vibrations at Γ, without the longitudinal shift, in cm⁻¹: 61* (×2), 101*, 109* (×2), 153*. Those marked * are infrared-active. The lowest one's kinetic energy is 66% I and 34% Bi, and the highest one's 52% Te and 46% Bi. With the field that a long polar wave brings, the highest frequency in any direction is 156 cm⁻¹, and that vibration's kinetic energy is 49% Bi and 47% Te."]}, "run_times": {"this_calculation": ["Our DFT code, r²SCAN+rVV10 finite-difference Γ-point phonons with their ground state (3 atoms, 144 k-points): 4.7 min on 4 vCPUs (Intel Xeon).", "Our DFT code, r²SCAN DFPT permittivity and Born charges with their ground state (3 atoms, 144 k-points, 144-point k-mesh for the field's response in a reduced basis): 2.9 min on 4 vCPUs (Intel Xeon).", "Together these used 30 vCPU-minutes."]}}